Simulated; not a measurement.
{"formula": "La3SnO6", "space_group": "R-3", "property": "Seebeck coefficient against doping and temperature", "of": {"carriers": "holes"}, "method": {"name": "Boltzmann equation at a constant relaxation time, on HSE06's bands with spin–orbit coupling, as our own script fitted them to its levels and r²SCAN's", "program": "The DFT code and BoltzTraP2 26.3.1", "known_error": "In our only tests with gaps over 1 eV in r²SCAN, on three oxides and TiCoSb, whose gaps reach 2.2 eV, it fell short of all 14 measured coefficients, typically by a third."}, "notes": ["BoltzTraP2 interpolated the bands from 66 k-points that symmetry leaves distinct, and misses further points near the edges by about 1 meV.", "Each mass is that of one parabolic band with as many holes and the same conductivity or Seebeck coefficient.", "The values without an axis are for grains of all orientations side by side.", "While one sign of carrier conducts, the coefficient depends on how the relaxation time changes with energy, and not on its length. The second set of values has scattering in proportion to the density of states, which in doped crystals missed measurements by more, nearly always falling short, and sometimes had the wrong sign.", "The highest power factor is sought among the dopings of 10¹⁷ to 10²¹ per cm³ that give the coefficient the carriers' own sign, and leave the Fermi level within 0.5 eV of the gap.", "Doping only moves the Fermi level in the static crystal's bands, which is crude at 10²¹ per cm³. Phonon drag and polarons are left out, and whether the crystal can be so doped or so heated isn't calculated.", "The remaining notes are on the crystal's structure and ground state.", "The gap in r²SCAN is typically 20 to 30% too narrow, by our tests."], "caution": "Some of these results are doubtful; see the notes after them.", "values": {"net_doping_per_cm3": [1e+18, 1e+19, 1e+20, 1e+21], "seebeck_coefficient_microvolt_per_K": {"300 K": [732, 533, 334, 129], "600 K": [748, 549, 350, 139], "900 K": [750, 551, 351, 139]}, "seebeck_coefficient_with_scattering_by_density_of_states_microvolt_per_K": {"300 K": [716, 518, 321, 128], "600 K": [753, 554, 355, 149], "900 K": [758, 560, 360, 151]}, "seebeck_coefficient_by_axis_microvolt_per_K": {"a": {"300 K": [745, 546, 347, 139], "600 K": [754, 556, 356, 145], "900 K": [754, 555, 356, 144]}, "c": {"300 K": [709, 510, 312, 108], "600 K": [733, 534, 335, 124], "900 K": [739, 540, 341, 129]}}, "conductivity_over_relaxation_time_1e18_per_ohm_m_s": {"300 K": [0.0029, 0.029, 0.28, 2.5], "600 K": [0.0019, 0.019, 0.19, 1.7], "900 K": [0.0014, 0.014, 0.14, 1.2]}, "conductivity_over_relaxation_time_by_axis_1e18_per_ohm_m_s": {"a": {"300 K": [0.0027, 0.027, 0.27, 2.6], "600 K": [0.002, 0.02, 0.2, 1.8], "900 K": [0.0015, 0.015, 0.15, 1.3]}, "c": {"300 K": [0.0031, 0.031, 0.3, 2.4], "600 K": [0.0018, 0.018, 0.18, 1.4], "900 K": [0.0012, 0.012, 0.12, 1.0]}}, "fermi_level_below_the_valence_band_top_eV": {"300 K": [-0.17, -0.11, -0.05, 0.02], "600 K": [-0.38, -0.26, -0.14, -0.01], "900 K": [-0.6, -0.42, -0.24, -0.05]}, "conductivity_mass_in_electron_masses": {"300 K": [9.9, 9.9, 10, 11], "600 K": [15, 15, 15, 17], "900 K": [20, 20, 20, 24]}, "seebeck_mass_in_electron_masses": {"300 K": [6.3, 6.3, 6.2, 5.0], "600 K": [3.6, 3.6, 3.5, 2.7], "900 K": [2.4, 2.4, 2.4, 1.8]}, "highest_power_factor_over_relaxation_time_1e10_W_per_m_K2_s": {"300 K": 5.0, "600 K": 3.8, "900 K": 2.8}, "doping_at_that_power_factor_per_cm3": {"300 K": 5e+20, "600 K": 5e+20, "900 K": 5e+20}, "seebeck_coefficient_at_that_power_factor_microvolt_per_K": {"300 K": 189, "600 K": 202, "900 K": 203}, "gap_of_these_bands_eV": 3.29}, "structure": {"cell": {"a": 10.299, "c": 11.44}, "sites": [["La", "18f", 0.0394, 0.2662, 0.203], ["Sn", "3a", 0, 0, 0], ["Sn", "3b", 0, 0, 0.5], ["O", "18f", 0.0274, 0.1756, 0.8899], ["O", "18f", 0.0363, 0.2359, 0.4068]], "relaxed_in": "r²SCAN", "starting_structure": "a calculated one from the Alexandria database"}, "ground_state": {"method": "r²SCAN", "program": "dft", "energy_above_hull_meV_per_atom": 104, "magnetic_order": "none"}, "notes_on_the_results": {"notes": ["The holes are so heavy that they may hop rather than move in bands, which the calculation assumes.", "The bands are r²SCAN's, corrected by a fit to HSE06's own levels at 36 k-points. Near the edges the fit misses a point that is left out of it by about 1 meV, on average.", "The bands have a gap of 3.29 eV, against a gap of 2.56 eV in r²SCAN with spin–orbit coupling. HSE06 places f bands only roughly, so these results would be unreliable if the narrow f bands of La lay near a band edge, which this calculation doesn't tell.", "Within 0.3 eV of their top, the valence bands have maxima at the zone-boundary point k = (0, 1, 0.5) (one valley). Here k is in the reciprocal axes of the conventional cell. Valleys with a barrier of under 15 meV between them count as one."]}, "run_times": {"this_property": ["r²SCAN+SOC single point with band energies, 3 runs (20 atoms, 32 k-points): from 15 s (bands at 6 k-points) to 54 s (bands at 80 k-points) on 16 vCPUs (AMD EPYC), summing to 1.7 min.", "Gaussian-process model of a hybrid's correction to the bands, 3 runs: 1 s each on 4 vCPUs (Intel Xeon), summing to 3 s.", "HSE06+SOC single point with band energies, 5 runs (20 atoms, 3×3×3 k-mesh, bands at 6 k-points, light settings): 1.9 to 2.9 min each on 32 vCPUs (AMD EPYC), summing to 12 min.", "BoltzTraP2, band interpolation and Boltzmann transport (20 atoms, 6 bands, 66 irreducible k-points): 3 s on 4 vCPUs (Intel Xeon).", "BoltzTraP2, band interpolation and search for valleys (20 atoms, 6 bands, 66 irreducible k-points): 2 s on 4 vCPUs (Intel Xeon).", "Together these used 6.7 vCPU-hours."]}}